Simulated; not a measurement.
{"formula": "SmGd3Al4O12", "space_group": "Pm", "property": "magnetic ground state among collinear orders", "method": {"name": "r²SCAN", "program": "our DFT code", "known_error": "On compounds whose moments are Gd's in our tests, it told rightly whether a magnet has a net moment or is an antiferromagnet in 74 of 88, and gave a net moment to 14 of the 68 antiferromagnets. Its competing phases and elements may have used any of our builds. Put on one zero, their energies agreed within 0.13 meV per atom in nine of ten, but about one magnetic run in fifty ended in another state."}, "notes": ["The moments are spins alone, and a site's is that within a sphere whose radius is about 0.4 of its atom's shortest bond.", "A label such as Gd1 counts that element's sites, in the structure's order.", "Sm is calculated as trivalent, with its 4f electrons held in the core, so their moment and levels are left out. Its PAW file is pslibrary's, regenerated with an added f projector that was set by agreement with VASP.", "Sm's empty 4f level may really lie below the conduction band, and narrow the gap.", "The gap in r²SCAN is usually too narrow, unless a real 4f level lies inside it."], "caution": "Some of these results are doubtful; see the notes after them.", "values": {"magnetic_order_without_the_4f_moments_of_Sm": "ferrimagnetic", "kind_of_order_is_decided_in_this_method": false, "net_moment_without_the_4f_moments_of_Sm_μB_per_formula_unit": 7.0, "magnetisation_without_the_4f_moments_of_Sm_T": 0.39, "site_moments_without_the_4f_moments_of_Sm_μB": {"Gd1": 6.87, "Gd2": -6.87, "Gd3": 6.87}, "list_of_orders": [{"order": "the ground state's order (spins opposed in all of the Gd2–Gd3 pairs at 3.67 Å, all of the Gd1–Gd2 pairs at 3.75 Å, all of the Gd2–Gd3 pairs at 3.80 Å, none of the Gd1–Gd3 pairs at 5.08 Å, none of the Gd1–Gd1 pairs at 5.26 Å and none of the Gd2–Gd2 pairs at 5.26 Å)", "energy_meV_per_magnetic_atom": -1.5}, {"order": "spins opposed in all of the Gd2–Gd3 pairs at 3.67 Å, half of the Gd1–Gd2 pairs at 3.75 Å, all of the Gd2–Gd3 pairs at 3.80 Å, half of the Gd1–Gd3 pairs at 5.08 Å, none of the Gd1–Gd1 pairs at 5.26 Å and none of the Gd2–Gd2 pairs at 5.26 Å", "energy_meV_per_magnetic_atom": -1.2}, {"order": "spins opposed in all of the Gd2–Gd3 pairs at 3.67 Å, all of the Gd1–Gd2 pairs at 3.75 Å, none of the Gd2–Gd3 pairs at 3.80 Å, half of the Gd1–Gd3 pairs at 5.08 Å, all of the Gd1–Gd1 pairs at 5.26 Å and all of the Gd2–Gd2 pairs at 5.26 Å", "energy_meV_per_magnetic_atom": -1.0}, {"order": "parallel spins", "energy_meV_per_magnetic_atom": 0}]}, "structure": {"cell": {"a": 5.256, "b": 7.452, "c": 5.304, "beta": 90.07}, "sites": [["Sm", "1a", -0.0009, 0, -0.0055], ["Gd", "1a", 0.4819, 0, 0.4968], ["Gd", "1b", 0.499, 0.5, 0.4212], ["Gd", "1b", 0.9821, 0.5, 0.9204], ["Al", "2c", 0.4905, 0.2505, 0.9589], ["Al", "2c", 0.991, 0.2506, 0.4586], ["O", "1a", 0.5602, 0, 0.9436], ["O", "1a", 0.9171, 0, 0.4475], ["O", "1b", 0.0643, 0.5, 0.4724], ["O", "1b", 0.4169, 0.5, 0.9748], ["O", "2c", 0.2087, 0.2131, 0.7413], ["O", "2c", 0.2744, 0.2108, 0.243], ["O", "2c", 0.708, 0.2895, 0.6754], ["O", "2c", 0.7743, 0.2891, 0.1748]], "relaxed_in": "r²SCAN", "starting_structure": "a calculated one from the Materials Project"}, "ground_state": {"method": "r²SCAN", "program": "our DFT code", "energy_above_hull_meV_per_atom": 1}, "notes_on_the_results": {"notes": ["By their coarse meshes of k-points, the list's energies can be several meV off.", "The magnetic order is undecided, since the lowest states are too close to rank with confidence. One of them has opposed spins and no net moment, and the values are for another. Spins are opposed in all of the Gd2–Gd3 pairs at 3.67 Å and in all of the Gd1–Gd2 pairs at 3.75 Å. The pairs that O bridges at over 140° are Gd–O–Gd at 5.08 to 5.30 Å (161 to 168°), all parallel.", "This is the lowest state found from 24 collinear starts. The list's distances and energies, per Gd, are from rougher runs with fewer k-points, on the structure relaxed from parallel spins. With the full k-points, and relaxed only where that promised a gain, this state lies 1.5 meV per Gd below parallel spins. Relaxing this order promised next to no gain, so its structure is the one to which the parallel start relaxed. In the rougher runs, an opposed order at −1.2 meV per Gd has a gap in r²SCAN that is 0.06 eV wider than parallel spins'. The list leaves out further states, from −1.0 up."]}}